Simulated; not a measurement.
{"formula": "NH4AlF4", "space_group": "P4_2/mbc", "property": "electronic permittivity and Born charges", "method": {"name": "HSE06 perturbation theory, with the ions held, on the structure from r²SCAN+rVV10", "program": "dft", "known_error": "In our tests of HSE06 on 19 crystals without moments, the electronic permittivity was typically 2% from the measured one, and at worst 35% too low, but no tested crystal was molecular or hydrogen-bonded."}, "notes": ["The indices and the reflectance, at normal incidence, hold well below the gap and above the vibrations, and the polarisability is by Clausius and Mossotti's relation. A single permittivity is a mean over directions, and the single index and the reflectance follow from the mean electronic permittivity. The principal indices are listed lowest first, and the birefringence is their spread.", "Tensors have x along a and y in the plane of a and b, and a Born tensor is that of the atom at its site's listed position, with a row for each direction of the field. An element's sites are numbered in the structure's order.", "The structure's stability wasn't tested in HSE06.", "The remaining notes are on the crystal's structure and ground state.", "The gap in r²SCAN+rVV10 is typically 20 to 30% too narrow, by our tests."], "structure": {"cell": {"a": 5.016, "c": 12.609}, "sites": [["N", "4b", 0, 0, 0.25], ["H", "16i", 0.0013, 0.1684, 0.2033], ["Al", "4c", 0, 0.5, 0], ["F", "8f", 0, 0.5, 0.1407], ["F", "8h", 0.1958, 0.1962, 0]], "relaxed_in": "r²SCAN+rVV10", "starting_structure": "a measured one from the Crystallography Open Database"}, "values": {"electronic_permittivity": 2.03, "refractive_index": 1.42, "principal_refractive_indices": [1.415, 1.43, 1.43], "birefringence": 0.015, "reflectance_below_the_gap": 0.031, "electronic_polarisability_Å3_per_formula_unit": 4.84, "electronic_permittivity_tensor": [[2.05, 0, 0], [0, 2.05, 0], [0, 0, 2.0]], "born_charges_e": [{"site": "N", "mean": -0.58, "tensor": [[-0.61, 0, 0], [0, -0.61, 0], [0, 0, -0.51]]}, {"site": "H", "mean": 0.47, "tensor": [[0.3, 0, -0.01], [0, 0.7, -0.23], [0, -0.22, 0.43]]}, {"site": "Al", "mean": 2.95, "tensor": [[2.98, -0.09, 0], [0.09, 2.96, 0], [0, 0, 2.91]]}, {"site": "F1", "mean": -1.1, "tensor": [[-0.82, 0.01, 0], [-0.01, -1.19, 0], [0, 0, -1.28]]}, {"site": "F2", "mean": -1.04, "tensor": [[-1.17, 0.42, 0], [0.42, -1.17, 0], [0, 0, -0.78]]}]}, "measured": ["Measured on NH4AlF4 (phase not stated): refractive index 1.4 (at 589 nm)."], "ground_state": {"method": "r²SCAN+rVV10", "program": "dft", "energy_above_hull_meV_per_atom": 0, "magnetic_order": "none"}, "run_times": {"this_property": ["HSE06 single point (40 atoms, 8 k-points): 7 s on 16 vCPUs (AMD EPYC).", "HSE06 DFPT permittivity and Born charges with their ground state (40 atoms, 8 k-points, further k-points of its own for the field's response): 49 s on 16 vCPUs (AMD EPYC).", "Together these used 15 vCPU-minutes."]}}